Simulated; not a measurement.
{"material": "amorphous SiO₂/largely crystalline HfO₂ with an oxide layer of 50% Dy and 50% P", "family": "dipole layers between amorphous silica and largely crystalline hafnia", "design": {"dopant": "Dy", "codopant": "P", "share": 50}, "added_cations_1e14_per_cm2": {"Dy": 3.63, "P": 3.63}, "method": "Learned potentials made this structure. NEP89 quenched the two films, and PET-MAD relaxed them, and then, with every mass set to 25 u, melted the middle of the stack at 5000 K, held it at 3200 K for 4.5 ps, cooled it to 1400 K in 9 ps and then to 100 K, and relaxed it. r²SCAN in our DFT code at 500 eV (PAW, Γ point, dipole correction) then relaxed it for up to 12 steps, towards 0.12 eV/Å. Atoms tagged 0 stayed where the potentials put them, and those tagged 2 moved as one body. The undoped stacks' and crystalline oxides' values were calculated beforehand in our DFT code, with the same PAW files. A threshold shift is the vacuum step of a blank, which is the same stack with a layer of HfO₂, less this stack's. The learned potential is poor for open 4f shells, so it melted Y in place of Dy, and only the DFT relaxation tells the two apart. There Dy is trivalent, with its 4f electrons held in the core, so their levels are left out of the gap. In trials with P alone, no chain of bonds joined the silica to the hafnia in 3 of 16 cells. The shift of such a cell is that of two separate faces with the oxide between them, and not of a bonded gate stack.", "check_against_measurements": "This method missed its check: for six elements, differences between mean shifts were 0.32 V off, where 0.25 was allowed and predicting no change gives 0.44. That supports a large change's direction, and not its size. The other quantities are unchecked. Measured with Dy alone, in other stacks: about −0.25 V from a 1 nm cap, of which an unknown share reached the interface (Van Elshocht et al., Journal of Vacuum Science and Technology B 27, 209, 2009). No measured shift was compared for P.", "limits": "There is no silicon channel, gate metal or fixed charge, and the layer was put at the interface by hand. The potentials have no explicit long-range electrostatics. PET-MAD's energies favour large dipoles more than r²SCAN's do, so it probably exaggerates differences between layers. The slab's free faces can set its gap. The melt's height is fixed by an assumed volume for each oxide, which the added thickness mostly repeats.", "note": "This is one small glass. Its step scatters from glass to glass by 0.6 to 1.2 V, depending on the layer, so only the mean of many is a prediction. A state's shares are as our DFT code divides it among the atoms, and another division would give other shares.", "caution": "Some of these results are doubtful; see the notes after them.", "zero_of_the_shifts": "The blank only adds HfO₂ to HfO₂, which should shift nothing, yet its vacuum step lies 0.26 ± 0.05 V from that of the stack with no layer, for an unknown cause. So the zero of these shifts is unsure by about that much, and those from the blank were mostly more negative than the measured ones. This layer's mean shift is negative from the blank and positive from the stack with no layer, so the calculation doesn't show which way it moves a threshold.", "threshold_shift_of_all_cells_V": {"mean": -0.204, "standard_error": 0.08, "cells": 128, "mean_from_the_stack_with_no_layer": 0.061}, "r2SCAN": {"vacuum_step_hafnia_less_silica_eV": -1.79, "slab_gap_eV": 3.294, "highest_filled_state_shares": {"O": 0.94, "Si": 0.01, "Hf": 0.01, "Dy": 0.05, "P": 0.0}, "lowest_empty_state_shares": {"O": 0.47, "Si": 0.0, "Hf": 0.53, "Dy": 0.0, "P": 0.0}, "threshold_shift_V": 0.113, "largest_force_left_eV_per_angstrom": 0.093, "dopants": {"Dy": {"effective_coordination_number": 4.56, "oxygen_bond_angstrom": 2.195, "share_of_its_oxygens_on_Si": 0.21, "share_of_its_oxygens_on_Hf": 0.53}, "P": {"effective_coordination_number": 3.93, "oxygen_bond_angstrom": 1.539, "share_of_its_oxygens_on_Si": 0.06, "share_of_its_oxygens_on_Hf": 0.56}}, "Si_O_Si_bridges": 45, "oxygens_on_one_Si": 6, "O_O_bonds": 0}, "structure_from_the_learned_potentials": {"cell_angstrom": [10.5, 10.5, 30.0], "elements": "O O O O Si O O Si Si Si O O Si O O O O Si Si O O O O O Si Si O Si O O O O O Si Si Si O Si Si Si Si O O O O O O Si O O O O O O O O O O Si Si Si O O Si O O Si O O O Si O O O Hf O O Hf O O O Hf O O Hf O Hf Hf O O O O Hf Hf Hf O O O Hf Hf O O O O O O O Hf Hf Hf Hf O O Hf Hf O O O O Hf O O Hf Hf O Hf O Hf O O O Hf O O O O O O Hf O O O O O O Dy O P O O O O O Dy P Dy O O O O O P O Dy O O O P", "tags": "010010111110011101101110100110101000000001110010011010100001000001101110212112121222212221121112211222222211111112221111121121121212121222221211111111111111111111111111", "positions_angstrom": [[6.782, 2.084, 7.636], [9.346, 8.767, 10.875], [2.41, 1.189, 8.433], [6.141, 0.869, 5.396], [1.911, 8.051, 13.091], [6.708, 7.78, 6.665], [5.302, 7.292, 12.3], [8.97, 2.433, 11.383], [10.072, 4.772, 9.863], [6.609, 8.189, 11.919], [2.578, 3.172, 12.387], [4.824, 8.987, 5.517], [7.979, 6.825, 7.083], [4.801, 1.702, 12.066], [4.519, 6.271, 10.007], [0.964, 4.072, 10.439], [10.348, 5.186, 8.318], [2.54, 0.373, 9.826], [8.681, 7.513, 10.028], [9.706, 1.882, 8.039], [1.75, 1.375, 10.82], [7.914, 8.108, 12.908], [9.548, 6.198, 10.485], [5.014, 4.557, 7.833], [5.305, 0.478, 11.139], [10.426, 5.354, 6.703], [1.465, 5.712, 6.251], [1.263, 2.802, 11.43], [1.994, 9.386, 9.528], [2.702, 5.34, 8.528], [8.936, 3.691, 10.297], [10.083, 3.88, 6.146], [7.81, 2.569, 12.476], [9.359, 0.531, 8.873], [7.016, 2.098, 6.023], [4.957, 0.007, 6.124], [5.346, 5.989, 5.575], [6.513, 0.741, 8.493], [1.21, 9.049, 8.156], [5.143, 7.518, 6.184], [9.977, 2.309, 6.492], [7.121, 7.56, 10.511], [9.438, 10.15, 13.473], [2.429, 9.406, 13.906], [9.336, 6.486, 6.207], [7.905, 10.429, 8.512], [3.984, 10.481, 10.387], [2.366, 6.455, 7.402], [0.948, 1.643, 6.157], [6.086, 9.75, 11.834], [6.204, 1.168, 9.998], [7.331, 5.355, 7.272], [2.153, 6.828, 14.163], [8.602, 1.874, 5.683], [4.122, 3.612, 10.179], [1.222, 7.476, 7.947], [6.362, 3.542, 5.623], [3.753, 7.246, 7.048], [2.174, 0.802, 6.837], [3.965, 6.85, 11.444], [5.979, 4.816, 6.553], [10.334, 9.829, 8.432], [5.356, 10.391, 7.722], [4.13, 4.898, 9.15], [1.809, 9.721, 6.809], [2.866, 8.054, 11.758], [4.148, 3.151, 11.749], [3.577, 0.885, 6.017], [9.225, 1.096, 10.419], [3.048, 5.657, 11.995], [9.391, 8.847, 12.549], [8.545, 7.534, 8.402], [7.815, 5.439, 22.777], [3.912, 2.697, 18.921], [2.563, 6.558, 23.074], [2.466, 7.152, 20.904], [6.787, 4.335, 20.156], [9.565, 1.307, 23.075], [9.237, 6.845, 16.085], [7.813, 7.965, 22.585], [5.55, 0.873, 18.214], [4.313, 3.975, 24.174], [4.305, 2.718, 22.591], [6.063, 7.931, 24.537], [2.563, 1.31, 23.075], [1.16, 9.612, 19.569], [6.065, 6.557, 23.069], [4.312, 9.224, 24.172], [2.566, 5.124, 24.604], [0.245, 4.575, 17.157], [9.283, 9.063, 20.498], [0.81, 7.965, 22.588], [6.206, 5.812, 18.977], [4.356, 1.219, 20.192], [3.284, 4.612, 18.631], [6.066, 5.123, 24.597], [0.811, 2.716, 22.593], [4.947, 7.533, 18.393], [7.44, 9.263, 20.845], [6.064, 1.307, 23.074], [9.564, 2.68, 24.545], [2.561, 7.932, 24.543], [6.063, 10.371, 24.6], [2.564, 10.373, 24.601], [4.313, 0.192, 22.782], [7.813, 2.715, 22.59], [4.376, 5.627, 19.961], [4.636, 6.749, 16.487], [7.839, 2.746, 20.476], [0.819, 2.613, 20.424], [4.245, 7.828, 20.251], [2.858, 6.062, 17.204], [7.85, 1.885, 18.609], [0.813, 9.22, 24.172], [7.814, 9.22, 24.17], [9.564, 10.37, 24.602], [1.475, 4.397, 19.647], [0.543, 1.738, 18.752], [6.314, 7.543, 20.637], [10.063, 0.058, 19.006], [9.76, 6.435, 20.839], [7.814, 0.19, 22.783], [10.094, 5.326, 19.145], [3.091, 4.999, 13.825], [9.563, 7.928, 24.54], [0.667, 7.935, 20.415], [9.524, 1.334, 20.941], [7.815, 3.973, 24.17], [4.266, 9.775, 20.074], [9.562, 5.122, 24.599], [2.519, 1.522, 20.983], [0.814, 3.972, 24.177], [0.536, 6.996, 18.597], [6.062, 2.683, 24.542], [2.374, 3.265, 16.897], [0.814, 0.189, 22.782], [0.816, 5.437, 22.784], [2.562, 2.682, 24.547], [9.565, 6.556, 23.07], [4.305, 7.967, 22.588], [9.544, 3.767, 20.301], [4.312, 5.441, 22.782], [5.151, 4.869, 17.611], [6.286, 1.199, 20.953], [8.265, 5.544, 18.045], [4.239, 1.946, 16.682], [10.4, 2.564, 12.242], [8.052, 6.002, 16.49], [1.663, 8.804, 16.197], [7.395, 0.576, 16.526], [5.479, 2.54, 15.208], [1.404, 4.486, 14.99], [0.195, 2.403, 15.792], [6.61, 3.71, 14.015], [1.016, 3.594, 16.22], [9.421, 0.578, 15.436], [6.759, 6.834, 16.703], [4.089, 8.506, 15.622], [4.615, 5.534, 14.903], [0.309, 8.05, 12.857], [3.126, 0.322, 15.826], [2.835, 9.397, 15.439], [7.814, 4.818, 15.58], [0.934, 6.773, 16.308], [9.876, 10.08, 17.169], [7.528, 9.995, 18.895], [4.868, 4.143, 12.768], [7.061, 0.693, 17.99]]}, "structure_after_r2SCAN": {"cell_angstrom": [10.5, 10.5, 30.0], "elements": "O O O O Si O O Si Si Si O O Si O O O O Si Si O O O O O Si Si O Si O O O O O Si Si Si O Si Si Si Si O O O O O O Si O O O O O O O O O O Si Si Si O O Si O O Si O O O Si O O O Hf O O Hf O O O Hf O O Hf O Hf Hf O O O O Hf Hf Hf O O O Hf Hf O O O O O O O Hf Hf Hf Hf O O Hf Hf O O O O Hf O O Hf Hf O Hf O Hf O O O Hf O O O O O O Hf O O O O O O Dy O P O O O O O Dy P Dy O O O O O P O Dy O O O P", "tags": "010010111110011101101110100110101000000001110010011010100001000001101110212112121222212221121112211222222211111112221111121121121212121222221211111111111111111111111111", "positions_angstrom": [[6.782, 2.084, 7.636], [9.432, 8.698, 10.837], [2.41, 1.189, 8.433], [6.141, 0.869, 5.396], [2.009, 8.002, 13.069], [6.708, 7.78, 6.665], [5.368, 7.241, 12.288], [9.024, 2.386, 11.354], [10.096, 4.734, 9.851], [6.669, 8.156, 11.922], [2.626, 3.147, 12.349], [4.824, 8.987, 5.517], [7.979, 6.825, 7.083], [4.755, 1.606, 12.035], [4.584, 6.27, 9.958], [0.995, 4.041, 10.419], [10.348, 5.186, 8.318], [2.574, 0.344, 9.809], [8.716, 7.466, 10.015], [9.706, 1.882, 8.039], [1.813, 1.344, 10.826], [7.995, 8.087, 12.887], [9.553, 6.142, 10.49], [5.014, 4.557, 7.833], [5.322, 0.41, 11.116], [10.426, 5.354, 6.703], [1.465, 5.712, 6.251], [1.302, 2.772, 11.409], [1.995, 9.371, 9.525], [2.702, 5.34, 8.528], [8.974, 3.637, 10.267], [10.083, 3.88, 6.146], [7.849, 2.484, 12.417], [9.359, 0.531, 8.873], [7.016, 2.098, 6.023], [4.957, 0.007, 6.124], [5.346, 5.989, 5.575], [6.513, 0.741, 8.493], [1.21, 9.049, 8.156], [5.143, 7.518, 6.184], [9.977, 2.309, 6.492], [7.168, 7.531, 10.513], [9.54, 10.15, 13.316], [2.535, 9.308, 13.947], [9.336, 6.486, 6.207], [7.905, 10.429, 8.512], [4.027, 10.409, 10.318], [2.366, 6.455, 7.402], [0.948, 1.643, 6.157], [6.12, 9.702, 11.818], [6.214, 1.155, 10.003], [7.331, 5.355, 7.272], [2.299, 6.739, 14.082], [8.602, 1.874, 5.683], [4.114, 3.564, 10.114], [1.222, 7.476, 7.947], [6.362, 3.542, 5.623], [3.753, 7.246, 7.048], [2.174, 0.802, 6.837], [4.04, 6.837, 11.4], [5.979, 4.816, 6.553], [10.334, 9.829, 8.432], [5.356, 10.391, 7.722], [4.13, 4.898, 9.15], [1.809, 9.721, 6.809], [2.946, 8.037, 11.727], [4.18, 3.068, 11.666], [3.577, 0.885, 6.017], [9.276, 1.048, 10.42], [3.125, 5.623, 11.9], [9.482, 8.79, 12.494], [8.545, 7.534, 8.402], [8.149, 5.053, 22.513], [4.074, 2.4, 18.743], [2.898, 6.172, 22.81], [2.75, 6.805, 20.621], [7.046, 3.722, 19.71], [9.9, 0.921, 22.811], [9.46, 6.647, 15.944], [8.147, 7.579, 22.321], [5.844, 0.708, 18.066], [4.648, 3.589, 23.91], [4.639, 2.332, 22.327], [6.398, 7.545, 24.273], [2.897, 0.924, 22.811], [1.484, 9.296, 19.307], [6.4, 6.171, 22.805], [4.647, 8.838, 23.908], [2.9, 4.738, 24.34], [0.5, 4.319, 17.011], [9.51, 8.786, 20.078], [1.145, 7.579, 22.324], [6.44, 5.348, 18.712], [4.666, 0.875, 19.937], [3.492, 4.321, 18.408], [6.401, 4.737, 24.333], [1.146, 2.33, 22.328], [5.226, 7.146, 18.198], [7.686, 8.833, 20.554], [6.399, 0.921, 22.81], [9.899, 2.294, 24.281], [2.895, 7.546, 24.279], [6.398, 9.985, 24.336], [2.899, 9.987, 24.337], [4.647, -0.194, 22.517], [8.147, 2.329, 22.325], [4.662, 5.227, 19.747], [4.852, 6.547, 16.292], [8.188, 2.249, 20.198], [1.164, 2.276, 20.178], [4.546, 7.465, 20.035], [3.1, 5.819, 17.008], [8.329, 1.01, 18.484], [1.148, 8.834, 23.908], [8.149, 8.834, 23.906], [9.899, 9.984, 24.338], [1.73, 4.107, 19.471], [0.914, 1.466, 18.464], [6.599, 7.056, 20.457], [10.437, -0.207, 18.656], [10.042, 6.128, 20.64], [8.149, -0.196, 22.519], [10.35, 5.002, 18.965], [3.209, 4.906, 13.698], [9.897, 7.542, 24.276], [0.955, 7.653, 20.165], [9.942, 0.978, 20.69], [8.15, 3.587, 23.906], [4.598, 9.415, 19.87], [9.897, 4.736, 24.335], [2.823, 1.127, 20.736], [1.149, 3.586, 23.912], [0.773, 6.694, 18.402], [6.397, 2.297, 24.278], [2.634, 3.048, 16.582], [1.149, -0.197, 22.518], [1.15, 5.051, 22.519], [2.897, 2.296, 24.283], [9.9, 6.17, 22.806], [4.64, 7.581, 22.323], [9.814, 3.387, 20.026], [4.647, 5.055, 22.518], [5.343, 4.464, 17.358], [6.622, 0.749, 20.708], [8.532, 5.266, 17.865], [4.595, 1.823, 16.504], [10.442, 2.533, 12.22], [8.323, 5.736, 16.318], [2.089, 8.553, 16.286], [7.492, 0.022, 16.323], [5.967, 2.284, 15.081], [1.53, 4.36, 14.814], [0.394, 2.214, 15.576], [6.74, 3.694, 13.885], [1.232, 3.386, 16.005], [9.433, 0.533, 15.246], [6.973, 6.467, 16.497], [4.396, 8.304, 15.387], [4.815, 5.292, 14.753], [0.402, 8.006, 12.854], [3.498, 0.111, 15.822], [3.134, 9.21, 15.416], [8.173, 4.544, 15.404], [1.16, 6.59, 16.179], [10.13, 9.871, 16.821], [7.318, 9.262, 18.589], [4.948, 4.052, 12.642], [7.238, 0.082, 17.795]]}, "notes_on_the_results": {"known_limit": "Where our DFT code holds a lanthanide's 4f shell in the core, it uses pslibrary's PAW files with an added f projector. That projector was set by agreement with VASP, so a repeat in VASP isn't wholly independent. "}, "run_times": ["melt and quench of 2 cells with the learned potential PET-MAD, 64 runs (168 atoms): 2,572 to 6,268 s each on 4 vCPUs (AMD EPYC, Intel Xeon).", "r²SCAN relaxation in our DFT code, 128 runs (168 atoms): 143 to 1,090 s each on 16 vCPUs (AMD EPYC, Intel Xeon).", "HSE06 single point in our DFT code, 4 runs (168 atoms): 658 to 1,428 s each on 16 vCPUs (AMD EPYC, Intel Xeon)."]}